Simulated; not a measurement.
{"formula": "GaOCl", "space_group": "Pmmn", "property": "lattice thermal conductivity", "of": {"temperature_K": 600}, "method": {"name": "the phonons' Boltzmann equation with three-phonon, four-phonon and isotope scattering, and wave-like tunnelling between branches, on forces from r²SCAN+rVV10", "program": "The DFT code, phono3py 4.13 and FourPhonon 1.3, with our own scripts for the force constants", "known_error": "In our test of r²SCAN+rVV10 near 300 K on 14 crystals of layers or chains, and none of molecules, it was typically a factor of 1.4 from the measured value, and mostly too high."}, "notes": ["The crystal is taken as perfectly ordered, and any mixing of its elements on one kind of site, as in a solid solution, would usually lower the conductivity, and greatly if their masses differ widely.", "The conductivity is a mean over directions, for the perfect lattice as it is at 0 K, whether or not that survives to this temperature.", "The force constants were fitted to the forces in 156 randomly displaced supercells, with Born charges found by perturbation theory with r²SCAN.", "The strongest bonds set the cubic forces' share, which says little of a loosely held atom.", "The carriers' medians are weighted by the heat that each mode carries, and that of the free path needn't be the product of the other two. These medians follow whichever modes still carry the heat, so more scattering can raise them.", "Branches are counted from the lowest at each wavevector.", "The phonons' mesh has 1,995 wavevectors, and a listed mode's share of the heat is that of all its equivalent wavevectors together. The modes nearest Γ also stand for the longer waves that the mesh misses, so their shares, and those of the lowest frequencies, depend on the mesh. The four-phonon rates are sampled at random, so the lifetime and share of a mode that is scattered mostly that way can be far off.", "Tunnelling between branches is in the conductivity, and is left out of the shares of the heat and of the medians.", "Wavevectors q are in the reciprocal axes of the conventional cell.", "The remaining notes are on the crystal's structure and ground state.", "The gap in r²SCAN+rVV10 is typically 20 to 30% too narrow, by our tests."], "caution": "Some of these results are doubtful; see the notes after them.", "values": {"conductivity_W_per_m_K": 4.4, "conductivity_by_axis_W_per_m_K": {"a": 6.8, "b": null, "c": null}, "isotopically_pure_conductivity_W_per_m_K": 4.4, "conductivity_in_100_nm_grains_W_per_m_K": 3.2, "frequency_below_which_heat_is_carried_in_100_nm_grains_cm-1": {"50%": 81, "90%": 289}, "percent_of_heat_by_the_lowest_three_branches_in_100_nm_grains": 68, "lattice_thermal_diffusivity_mm2_per_s": 1.8, "isochoric_heat_capacity_MJ_per_m3_K": 2.47, "heat_carriers": {"median_free_path_nm": 24, "median_speed_km_per_s": 3.3, "median_lifetime_ps": 7.9, "percent_of_heat_capacity_that_carries_half_the_heat": 0.82}, "frequency_below_which_heat_is_carried_cm-1": {"50%": 61, "90%": 253}, "percent_of_heat_by_frequency_cm-1": {"0 to 50": 36, "50 to 100": 36, "100 to 150": 11, "150 to 200": 2, "200 to 250": 5, "250 to 300": 4, "300 to 350": 2, "350 to 400": 1, "over 400": 4}, "percent_of_heat_by_branch": {"1": 19, "2": 24, "3": 33, "4": 3, "5": 3, "6": 1, "7 to 18": 16}, "modes_that_carry_the_most_heat": [{"branch": 3, "at": "q = (1/19, 1/15, 1/7)", "equivalent_wavevectors": 8, "frequency_cm-1": 55, "speed_km_per_s": 6.2, "lifetime_ps": 17, "percent_of_heat": 4.1}, {"branch": 2, "at": "q = (1/19, 0, 0)", "equivalent_wavevectors": 2, "frequency_cm-1": 23, "speed_km_per_s": 4.1, "lifetime_ps": 96, "percent_of_heat": 3.0}, {"branch": 3, "at": "q = (1/19, 1/15, 0)", "equivalent_wavevectors": 4, "frequency_cm-1": 54, "speed_km_per_s": 6.3, "lifetime_ps": 20, "percent_of_heat": 2.8}, {"branch": 2, "at": "q = (1/19, 0, 1/7)", "equivalent_wavevectors": 4, "frequency_cm-1": 25, "speed_km_per_s": 3.8, "lifetime_ps": 51, "percent_of_heat": 2.6}, {"branch": 3, "at": "q = (1/19, 0, 1/7)", "equivalent_wavevectors": 4, "frequency_cm-1": 38, "speed_km_per_s": 6.0, "lifetime_ps": 16, "percent_of_heat": 2.0}, {"branch": 3, "at": "q = (1/19, 1/15, 2/7)", "equivalent_wavevectors": 8, "frequency_cm-1": 57, "speed_km_per_s": 5.8, "lifetime_ps": 11, "percent_of_heat": 1.9}, {"branch": 2, "at": "q = (0, 1/15, 1/7)", "equivalent_wavevectors": 4, "frequency_cm-1": 27, "speed_km_per_s": 3.7, "lifetime_ps": 36, "percent_of_heat": 1.8}, {"branch": 2, "at": "q = (0, 1/15, 0)", "equivalent_wavevectors": 2, "frequency_cm-1": 25, "speed_km_per_s": 4.0, "lifetime_ps": 50, "percent_of_heat": 1.7}], "heat_capacity_weighted_anharmonic_linewidth_percent_of_frequency": 7.9, "cubic_forces_at_classical_thermal_displacements_percent_of_harmonic": 21, "four_phonon_percent_of_heat_carrying_phonons_scattering": 18, "tunnelling_percent_of_conductivity": 7}, "structure": {"origin_choice": 2, "cell": {"a": 3.245, "b": 3.725, "c": 7.871}, "sites": [["Ga", "2a", 0.25, 0.25, 0.1141], ["O", "2b", 0.25, 0.75, 0.0497], ["Cl", "2b", 0.25, 0.75, 0.6722]], "relaxed_in": "r²SCAN+rVV10", "starting_structure": "a calculated one from the Alexandria database"}, "ground_state": {"method": "r²SCAN+rVV10", "program": "dft", "energy_above_hull_meV_per_atom": 4, "magnetic_order": "none"}, "notes_on_the_results": {"notes": ["The lowest value by direction isn't settled, since much of it is tunnelling between modes, which this method overestimates across weakly bound layers or chains. So only the highest counts as a value.", "The conductivity would be 24% higher without four-phonon scattering, and 3% lower in the relaxation-time approximation.", "Our own correction for the longest sound waves, which phono3py's mesh samples poorly, gives 9% of the conductivity.", "The grains' walls are taken to scatter every phonon. The conductivity in grains includes 0.29 W/(m K) of tunnelling, which was calculated again with the walls' scattering added to the modes' widths.", "Tunnelling isn't calculated again for the mean values without four-phonon scattering and with one isotope of each element, but is held at 0.29 W/(m K).", "By the fitted force constants, the lowest optical mode at Γ is 110 cm⁻¹, moving the atoms mostly along b, with 99% of its kinetic energy on Cl; and the lowest mode of the waves that double the cell, at q = (0, 0, 1/2), is 26 cm⁻¹, moving the atoms mostly along b, with 62% of its kinetic energy on Ga, 24% on Cl and 14% on O. Under 40 cm⁻¹ the fit can be off by tens of cm⁻¹, and can hide a weak instability. A mode can be low because its atoms are heavy, so these shares needn't show which atom is held most loosely.", "At 600 K its phonons are strongly damped. Heat then also shifts their frequencies, which is left out, and can change the value by a third or more.", "A separate calculation of its harmonic spectrum, by frozen waves, found no imaginary mode at its own wavevectors."]}, "run_times": {"this_property": ["Drawing of randomly displaced supercells: 1 s on 4 vCPUs (AMD EPYC).", "r²SCAN+rVV10 single point, 156 runs: from 6 s (18 atoms, 12 k-points) to 31 s (30 atoms, 12 k-points) on 4 vCPUs, summing to 32 min.", "r²SCAN+rVV10 single point, 4 runs (30 atoms): from 5 s to 6 s (both of those: 18 k-points) on 16 vCPUs (AMD EPYC), summing to 21 s.", "r²SCAN DFPT permittivity and Born charges with their ground state (6 atoms, 100 k-points, further k-points of its own for the field's response): 15 s on 4 vCPUs (AMD EPYC).", "phono3py and FourPhonon, phonon Boltzmann transport with three-phonon scattering and randomly sampled four-phonon processes, after a fit of force constants to given forces (6 atoms, 1,995 three-phonon q-points): 4.1 min on 16 vCPUs (AMD EPYC).", "Together these used 3.4 vCPU-hours."]}}